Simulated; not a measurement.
{"formula": "Cu2BeSiTe4", "space_group": "I-42m", "property": "Seebeck coefficient against doping and temperature", "of": {"carriers": "electrons"}, "method": {"name": "Boltzmann equation at a constant relaxation time, on r²SCAN's bands with spin–orbit coupling and without rVV10", "program": "The DFT code and BoltzTraP2 26.3.1", "known_error": "In our tests on 18 doped crystals with gaps under 1 eV in r²SCAN, it missed 76 measured coefficients by 24 μV/K in the median, and nine in ten by under 100."}, "notes": ["BoltzTraP2 interpolated the bands from 169 k-points that symmetry leaves distinct, and misses further points near the edges by about 1 meV.", "Each mass is that of one parabolic band with as many electrons and the same conductivity or Seebeck coefficient. Those are of the electrons alone, and count the undoped crystal's own among them.", "The values without an axis are for grains of all orientations side by side.", "While one sign of carrier conducts, the coefficient depends on how the relaxation time changes with energy, and not on its length. The second set of values has scattering in proportion to the density of states, which in doped crystals missed measurements by more, nearly always falling short, and sometimes had the wrong sign.", "Doping only moves the Fermi level in the static crystal's bands, which is crude at 10²¹ per cm³. Phonon drag and polarons are left out, and whether the crystal can be so doped or so heated isn't calculated.", "The remaining notes are on the crystal's structure and ground state.", "The ground state's two gaps alone don't show whether spin–orbit coupling has inverted the bands.", "r²SCAN+rVV10 puts Cu's and Ag's filled d levels too high, so such a compound's gap is typically 0.6 to 1.1 eV too narrow, and can close.", "With spin–orbit coupling a gap in r²SCAN+rVV10 is usually too narrow, unless the bands are inverted, so it needn't be nearer the real one than the gap without."], "caution": "Some of these results are doubtful; see the notes after them.", "structure": {"cell": {"a": 5.786, "c": 11.838}, "sites": [["Cu", "4d", 0, 0.5, 0.25], ["Be", "2a", 0, 0, 0], ["Si", "2b", 0, 0, 0.5], ["Te", "8i", 0.244, 0.244, 0.1245]], "relaxed_in": "r²SCAN+rVV10", "starting_structure": "a calculated one, made by putting other elements into a structure from the Materials Project or the Crystallography Open Database and relaxing it with the learned potential PET-OMat"}, "values": {"net_doping_per_cm3": [1e+18, 1e+19, 1e+20, 1e+21], "seebeck_coefficient_microvolt_per_K": {"300 K": [-350, -203, -69, -49], "600 K": [-78, -226, -139, -89], "900 K": [-30, -96, -195, -118]}, "seebeck_coefficient_with_scattering_by_density_of_states_microvolt_per_K": {"300 K": [-256, -150, -25, 23], "600 K": [-35, -146, -61, 13], "900 K": [-27, -59, -89, -6]}, "seebeck_coefficient_by_axis_microvolt_per_K": {"a": {"300 K": [-355, -205, -72, -51], "600 K": [-108, -239, -146, -93], "900 K": [-69, -132, -207, -123]}, "c": {"300 K": [-335, -195, -55, -24], "600 K": [23, -170, -103, -37], "900 K": [103, 39, -125, -51]}}, "conductivity_over_relaxation_time_1e18_per_ohm_m_s": {"300 K": [0.1, 0.93, 7.7, 42], "600 K": [0.59, 1.0, 7.0, 41], "900 K": [2.0, 2.1, 6.2, 40]}, "conductivity_over_relaxation_time_by_axis_1e18_per_ohm_m_s": {"a": {"300 K": [0.12, 1.1, 9.5, 58], "600 K": [0.68, 1.2, 8.7, 57], "900 K": [2.3, 2.5, 8.0, 55]}, "c": {"300 K": [0.067, 0.59, 4.3, 9.0], "600 K": [0.42, 0.6, 3.5, 9.0], "900 K": [1.4, 1.3, 2.8, 8.6]}}, "undoped_seebeck_coefficient_microvolt_per_K": {"300 K": -49, "600 K": -43, "900 K": -22}, "undoped_seebeck_coefficient_with_scattering_by_density_of_states_microvolt_per_K": {"300 K": 106, "600 K": -13, "900 K": -23}, "undoped_seebeck_coefficient_by_axis_microvolt_per_K": {"a": {"300 K": -66, "600 K": -75, "900 K": -61}, "c": {"300 K": 8, "600 K": 58, "900 K": 110}}, "undoped_conductivity_over_relaxation_time_1e18_per_ohm_m_s": {"300 K": 0.039, "600 K": 0.58, "900 K": 2.0}, "undoped_conductivity_over_relaxation_time_by_axis_1e18_per_ohm_m_s": {"a": {"300 K": 0.045, "600 K": 0.65, "900 K": 2.3}, "c": {"300 K": 0.028, "600 K": 0.42, "900 K": 1.4}}, "undoped_carriers_of_each_sign_per_cm3": {"300 K": 2.1e+17, "600 K": 3.9e+18, "900 K": 1.6e+19}, "fermi_level_above_the_conduction_band_bottom_eV": {"300 K": [-0.05, 0.02, 0.15, 0.41], "600 K": [-0.09, -0.04, 0.12, 0.38], "900 K": [-0.09, -0.07, 0.07, 0.35]}, "conductivity_mass_in_electron_masses": {"300 K": [0.3, 0.3, 0.36, 0.68], "600 K": [0.35, 0.35, 0.4, 0.68], "900 K": [0.42, 0.43, 0.47, 0.71]}, "seebeck_mass_in_electron_masses": {"300 K": [0.45, 0.46, 0.51, 1.7], "600 K": [0.51, 0.52, 0.59, 1.6], "900 K": [0.66, 0.67, 0.75, 1.5]}, "highest_power_factor_over_relaxation_time_1e10_W_per_m_K2_s": {"300 K": 10, "600 K": 33, "900 K": 55}, "doping_at_that_power_factor_per_cm3": {"300 K": 1e+21, "600 K": 1e+21, "900 K": 1e+21}, "seebeck_coefficient_at_that_power_factor_microvolt_per_K": {"300 K": -49, "600 K": -89, "900 K": -118}, "with_a_coefficient_of_at_least_100_microvolt_per_K": {"highest_power_factor_over_relaxation_time_1e10_W_per_m_K2_s": {"300 K": 4.3, "600 K": 17}, "doping_at_that_power_factor_per_cm3": {"300 K": 3e+19, "600 K": 3e+20}, "seebeck_coefficient_at_that_power_factor_microvolt_per_K": {"300 K": -131, "600 K": -101}}, "gap_of_these_bands_eV": 0.16}, "ground_state": {"method": "r²SCAN+rVV10", "program": "dft", "energy_above_hull_meV_per_atom": 33, "magnetic_order": "none"}, "notes_on_the_results": {"notes": ["The undoped crystal's own electrons and holes change the coefficient by 10 μV/K or more up to 10¹⁸ per cm³ at 300 K, up to 10¹⁹ at 600 K and up to 10²⁰ at 900 K, and the second set's often at heavier doping and lower temperature too. Those values hang on the gap, and on giving electrons and holes the same relaxation time. r²SCAN usually makes a gap too narrow. HSE06 gives these bands a gap of 0.64 eV.", "The bands have a gap of 0.16 eV, against a gap of 0.33 eV without spin–orbit coupling.", "Within 0.3 eV of their bottom, the conduction bands have minima at the zone-boundary point k = (0.5, 0.5, 0) (2 valleys) and at Γ (one valley, 0.21 eV higher). Here k is in the reciprocal axes of the conventional cell. Valleys with a barrier of under 15 meV between them count as one.", "The undoped values hang on the gap, and the coefficient above all on the assumption that electrons and holes have the same relaxation time. At 300 K the two sets disagree even in its sign, so the bands alone don't settle it.", "The highest power factor is sought among the dopings of 10¹⁷ to 10²¹ per cm³ that give the coefficient the carriers' own sign, and leave the Fermi level within 0.5 eV of the gap. At 300, 600 and 900 K it is still rising at one of those limits. At 300 and 600 K its coefficient is under 100 μV/K in size, so the carriers' own conduction of heat would leave a poor thermoelectric."]}, "run_times": {"this_property": ["r²SCAN single point, 2 runs (8 atoms): 6 s (75 k-points) and 17 s (200 k-points) on 4 vCPUs.", "r²SCAN single point with band energies, 2 runs (8 atoms, 147 k-points): 9 s (bands at 7 k-points) and 18 s (bands at 71 k-points) on 4 vCPUs.", "r²SCAN+SOC single point with band energies, 4 runs (8 atoms, 5×5×5 k-mesh): from 12 s (bands at 27 k-points) to 37 s (bands at 106 k-points) on 16 vCPUs (AMD EPYC), summing to 92 s.", "BoltzTraP2, band interpolation and Boltzmann transport (8 atoms, 14 bands, 169 irreducible k-points): 11 s on 4 vCPUs (Intel Xeon).", "BoltzTraP2, band interpolation and search for valleys (8 atoms, 14 bands, 169 irreducible k-points): 8 s on 4 vCPUs (Intel Xeon).", "Together these used 29 vCPU-minutes."]}}